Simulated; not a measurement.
{"formula": "SrNi2(AsO4)2", "space_group": "R-3", "property": "infrared spectrum", "method": {"name": "r²SCAN+U (U = 2.4 eV on Ni), from the harmonic vibrations at Γ and the Born charges, with those charges from Berry phases, and with the electronic permittivity in HSE06", "program": "dft", "known_error": "In our tests of r²SCAN on 200 measured infrared and Raman lines of 41 crystals, half of the frequencies were within 1.6% and nine in ten within 7%, soft ones worst, but no intensity was compared with a measurement; none of those tests was on a magnet."}, "notes": ["By symmetry, the optical modes are 6Ag + 6Eg, seen in Raman spectra alone; and 6Au + 6Eu, seen in infrared spectra alone.", "Only a few kinds of bond are examined in naming a mode's motion, so it may also stretch others.", "The magnetic order has less symmetry than the atoms, and the modes are averaged over its domains, so any splitting that it causes is left out.", "The lines are at their harmonic, transverse frequencies. Stability away from Γ wasn't calculated. Intensities are areas, averaged over directions and for a mole of the formula as it's written. A relative one has the largest as 100, and is null where symmetry forbids the line. Brackets give the direction of the field that is absorbed. Only the main shares of the kinetic energy are given.", "The remaining notes are on the crystal's structure and ground state.", "In our tests on oxides of divalent Mn or Ni, the gap in r²SCAN with a U was mostly too narrow, by up to 1.8 eV.", "r²SCAN+U can choose the wrong magnetic order, or give one to a crystal that really has none."], "caution": "Some of these results are doubtful; see the notes after them.", "values": {"infrared_active_lines": 12, "strongest_line_cm-1": 752, "its_intensity_km_per_mol": 2314, "total_intensity_km_per_mol": 6477, "highest_polar_longitudinal_frequency_cm-1": 926, "lines": [{"frequency_cm-1": 66, "symmetry": "Eu (⊥ c)", "relative_intensity": 11, "raman_active": false, "kinetic_energy": "Sr 80%"}, {"frequency_cm-1": 95, "symmetry": "Au (∥ c)", "relative_intensity": 8, "raman_active": false, "kinetic_energy": "Sr 80%"}, {"frequency_cm-1": 151, "symmetry": "Eu (⊥ c)", "relative_intensity": 7, "raman_active": false, "kinetic_energy": "O 86%", "motion": "turns AsO₄ groups"}, {"frequency_cm-1": 155, "symmetry": "Eg", "relative_intensity": null, "raman_active": true, "kinetic_energy": "As 53%, O 45%", "motion": "shifts AsO₄ groups"}, {"frequency_cm-1": 181, "symmetry": "Ag", "relative_intensity": null, "raman_active": true, "kinetic_energy": "Ni 89%"}, {"frequency_cm-1": 195, "symmetry": "Eg", "relative_intensity": null, "raman_active": true, "kinetic_energy": "O 62%, Ni 29%", "motion": "turns AsO₄ groups"}, {"frequency_cm-1": 202, "symmetry": "Ag", "relative_intensity": null, "raman_active": true, "kinetic_energy": "As 72%, O 28%", "motion": "shifts AsO₄ groups"}, {"frequency_cm-1": 266, "symmetry": "Eu (⊥ c)", "relative_intensity": 11, "raman_active": false, "kinetic_energy": "Ni 51%, O 30%, As 18%"}, {"frequency_cm-1": 270, "symmetry": "Au (∥ c)", "relative_intensity": 0, "raman_active": false, "kinetic_energy": "Ni 50%, As 36%"}, {"frequency_cm-1": 276, "symmetry": "Eg", "relative_intensity": null, "raman_active": true, "kinetic_energy": "Ni 59%, O 41%"}, {"frequency_cm-1": 375, "symmetry": "Au (∥ c)", "relative_intensity": 26, "raman_active": false, "kinetic_energy": "O 71%, Ni 22%", "motion": "bends AsO₄ groups"}, {"frequency_cm-1": 378, "symmetry": "Eg", "relative_intensity": null, "raman_active": true, "kinetic_energy": "O 89%", "motion": "bends AsO₄ groups"}, {"frequency_cm-1": 378, "symmetry": "Eu (⊥ c)", "relative_intensity": 8, "raman_active": false, "kinetic_energy": "O 78%, As 19%", "motion": "bends AsO₄ groups"}, {"frequency_cm-1": 401, "symmetry": "Ag", "relative_intensity": null, "raman_active": true, "kinetic_energy": "O 90%", "motion": "turns AsO₄ groups"}, {"frequency_cm-1": 443, "symmetry": "Au (∥ c)", "relative_intensity": 0, "raman_active": false, "kinetic_energy": "O 100%", "motion": "turns AsO₄ groups"}, {"frequency_cm-1": 447, "symmetry": "Ag", "relative_intensity": null, "raman_active": true, "kinetic_energy": "O 95%", "motion": "bends AsO₄ groups"}, {"frequency_cm-1": 451, "symmetry": "Eg", "relative_intensity": null, "raman_active": true, "kinetic_energy": "O 78%, As 19%", "motion": "bends AsO₄ groups"}, {"frequency_cm-1": 452, "symmetry": "Eu (⊥ c)", "relative_intensity": 56, "raman_active": false, "kinetic_energy": "O 86%", "motion": "bends AsO₄ groups"}, {"frequency_cm-1": 752, "symmetry": "Eu (⊥ c)", "relative_intensity": 100, "raman_active": false, "kinetic_energy": "O 84%, As 16%", "motion": "stretches As–O antisymmetrically"}, {"frequency_cm-1": 763, "symmetry": "Eg", "relative_intensity": null, "raman_active": true, "kinetic_energy": "O 85%, As 15%", "motion": "stretches As–O antisymmetrically"}, {"frequency_cm-1": 768, "symmetry": "Au (∥ c)", "relative_intensity": 28, "raman_active": false, "kinetic_energy": "O 93%", "motion": "stretches As–O"}, {"frequency_cm-1": 808, "symmetry": "Ag", "relative_intensity": null, "raman_active": true, "kinetic_energy": "O 99%", "motion": "stretches As–O symmetrically"}, {"frequency_cm-1": 880, "symmetry": "Au (∥ c)", "relative_intensity": 23, "raman_active": false, "kinetic_energy": "O 85%", "motion": "stretches As–O"}, {"frequency_cm-1": 911, "symmetry": "Ag", "relative_intensity": null, "raman_active": true, "kinetic_energy": "O 79%, As 21%", "motion": "stretches As–O antisymmetrically"}]}, "structure": {"cell": {"a": 4.939, "c": 22.306}, "sites": [["Sr", "3a", 0, 0, 0], ["Ni", "6c", 0, 0, 0.17], ["As", "6c", 0, 0, 0.4216], ["O", "6c", 0, 0, 0.3474], ["O", "18f", 0.0113, 0.3308, 0.1123]], "relaxed_in": "r²SCAN+U (U = 2.4 eV on Ni)", "starting_structure": "a calculated one from the Open Quantum Materials Database"}, "ground_state": {"method": "r²SCAN+U", "program": "dft", "energy_above_hull_meV_per_atom": 5, "magnetic_order": "antiferromagnetic"}, "notes_on_the_results": {"notes": ["The field's k-mesh was a little too coarse. So HSE06's response is corrected by half of the change that PBEsol+U shows from that mesh to a converged one, since HSE06's electronic permittivity changed by about that share in our tests. Uncorrected, the mean electronic permittivity is 3.37. In our tests HSE06's electronic permittivity was 5% below the measured one in MnO, and 7 to 25% below PBEsol+U's in four oxides.", "The Born charges, as means over directions and each element's atoms, are 2.63 for Sr, 2.11 for Ni, 3.51 for As and −1.74 for O. A line's dipole needn't follow from the mean Born charges, since their principal values run from −2.61 to −1.23 for O."]}, "run_times": {"this_property": ["r²SCAN+U finite-difference Γ-point phonons with their ground state (26 atoms, 36 k-points, spin-polarised): 4.6 min on one H100 GPU.", "r²SCAN+U single point with Berry-phase polarisation, 37 runs (26 atoms, 45 k-points, spin-polarised): 96 s to 3.0 min each on 16 vCPUs, summing to 88 min.", "r²SCAN+U single point with Berry-phase polarisation, 3 runs (26 atoms, 45 k-points, spin-polarised): 5.2 to 8.0 min each on 4 vCPUs (Intel Xeon), summing to 18 min.", "HSE06 single point (26 atoms, 12 k-points, spin-polarised): 29 s on 16 vCPUs (Intel Xeon).", "HSE06 DFPT permittivity and Born charges with their ground state (26 atoms, 12 k-points, spin-polarised): 27 min on 32 vCPUs (AMD EPYC).", "PBEsol+U single point, 2 runs (26 atoms, spin-polarised): 9 s (36 k-points) and 16 s (128 k-points) on 16 vCPUs (AMD EPYC).", "PBEsol+U single point with band energies (26 atoms, 128 k-points, bands at 154 k-points, spin-polarised): 4 s on one H100 GPU.", "PBEsol+U single point with band energies (26 atoms, 128 k-points, bands at 7 k-points, spin-polarised): 90 s on 4 vCPUs (AMD EPYC).", "PBEsol+U DFPT permittivity and Born charges with their ground state (26 atoms, 12 k-points, spin-polarised): 85 s on 16 vCPUs (AMD EPYC).", "PBEsol+U DFPT permittivity and Born charges with their ground state (26 atoms, 36 k-points, 96-point k-mesh for the field's response in a reduced basis, spin-polarised): 2.9 min on one H100 GPU.", "Together these used 40 vCPU-hours and 7.5 min of an H100."]}}